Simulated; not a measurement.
{"formula": "Ba5SnTe6", "space_group": "C2/m", "property": "point defect", "of": {"defect": "Sn on Te's site", "site": ["Te", "4i", 0.2618, 0, 0.7429]}, "method": {"name": "r²SCAN+rVV10 supercell at one k-point, searched from several starting structures in PBEsol, corrected for its size, and set against HSE06's band edges", "program": "VASP 6.6.1, with our DFT code for the band edges and the permittivity, and pydefect 0.10.1 for the correction"}, "notes": ["Charges from +4 to −2 were calculated, in a supercell of 48 atoms whose images lie 12.9 Å apart. There, at one mean-value k-point, away from Γ, VASP relaxed 26 defect structures with PBEsol, and then, with r²SCAN+rVV10, the best at each charge that the defect held. A relaxation stops, often at its first step in the second functional, once it is predicted to gain under 4 meV more in the first or 8 meV in the second, and that gain is counted. One that runs out of steps may have up to 50 meV left. The size correction (after Kumagai and Oba) uses a static permittivity of 24 to 33 by axis. Of two sites it is on the one that is lowest at a charge of −2, by 0.02 eV in PBEsol. Its other charges were started only there, and on another site its levels may differ.", "The remaining notes are on the crystal's structure and ground state.", "The gap in r²SCAN+rVV10 is typically 20 to 30% too narrow, by our tests.", "With spin–orbit coupling a gap in r²SCAN+rVV10 is usually too narrow, so it needn't be nearer the real one than the gap without."], "caution": "Some of these results are doubtful; see the notes after them.", "values": {"host_band_gap_eV": 2.3, "stable_charges": null, "transition_levels": [{"charges": "+4/+2", "above_valence_band_eV": null, "below_conduction_band_eV": null}, {"charges": "+2/0", "above_valence_band_eV": null, "below_conduction_band_eV": null}, {"charges": "0/-1", "above_valence_band_eV": null, "below_conduction_band_eV": null}, {"charges": "-1/-2", "above_valence_band_eV": 1.65, "below_conduction_band_eV": 0.65}], "formation_energy_with_fermi_level_at_valence_band_top_eV": {"+4": null, "+3": null, "+2": null, "+1": null, "0": 2.96, "-1": 4.34, "-2": 5.99}, "formation_energy_with_fermi_level_in_mid_gap_eV": null, "growth_for_these_energies": {"favours_the_defect": "most", "chemical_potentials_from_elements_at_0_K_eV": {"Sn": 0.0, "Te": -0.57}, "in_equilibrium_with": ["the phases into which the crystal would decompose, in its place", "elemental Sn", "solid SnTe from the Materials Project"]}, "opposite_growth": {"chemical_potentials_from_elements_at_0_K_eV": {"Sn": -0.37, "Te": -0.19}, "in_equilibrium_with": ["the phases into which the crystal would decompose, in its place", "solid BaTe from the Materials Project", "solid SnTe from the Materials Project", "solid Ba₂SnTe₅ from the Materials Project"], "adds_to_formation_energy_eV": 0.75}, "unpaired_electrons": {"+4": null, "+2": null, "0": 2, "-1": 1, "-2": 0}}, "structure": {"cell": {"a": 8.472, "b": 14.67, "c": 8.472, "beta": 109.51}, "sites": [["Ba", "2a", 0, 0, 0], ["Ba", "4g", 0, 0.3315, 0], ["Ba", "4h", 0, 0.1661, 0.5], ["Sn", "2d", 0, 0.5, 0.5], ["Te", "4i", 0.2618, 0, 0.7429], ["Te", "8j", 0.2403, 0.34, 0.7414]], "relaxed_in": "r²SCAN+rVV10", "starting_structure": "a calculated one from the Alexandria database"}, "ground_state": {"method": "r²SCAN+rVV10", "program": "our DFT code", "energy_above_hull_meV_per_atom": 37, "magnetic_order": "none"}, "notes_on_the_results": {"notes": ["Aligned by the mean electrostatic potential, HSE06's valence-band top lies 0.21 eV below r²SCAN+rVV10's, and its conduction-band bottom 0.16 eV above r²SCAN+rVV10's, whose gap is 1.93 eV with the supercell's settings. These values leave out spin–orbit coupling, which narrows the ground state's gap by 0.13 eV. Unless it is said below, a deep level stays put while those edges move, so its depth changes by that edge's shift.", "A charge between +4 and +2 may be stable too. A charge between +2 and 0 may be stable too.", "At a charge of −2, it has 1 Sn at 2.81 Å and 5 Ba at 3.41 to 3.45 Å, where Te had 1 Sn at 3.33 Å and 5 Ba at 3.46 to 3.59 Å. At a charge of −1, with one unpaired electron and 65% of the atoms' spin on one Sn, it has 1 Sn at 2.95 Å and 5 Ba at 3.49 to 3.53 Å, where Te had 1 Sn at 3.33 Å and 5 Ba at 3.46 to 3.59 Å. At a charge of 0, with two unpaired electrons and 66% of the atoms' spin on one Sn, it has 1 Sn at 3.04 Å and 5 Ba at 3.57 to 3.74 Å, where Te had 1 Sn at 3.33 Å and 5 Ba at 3.46 to 3.59 Å. At a charge of +2, it has 1 Sn at 2.91 Å, 2 Te at 2.95 Å and 2 Ba at 3.92 Å, where Te had 1 Sn at 3.33 Å and 5 Ba at 3.46 to 3.59 Å (of which 3 Ba are now 4.79 to 6.19 Å away), and lies 2.4 Å off the site, and one Sn atom has moved 1.6 Å away from the defect's site. At a charge of +4, it has 1 Sn at 2.84 Å, 2 Te at 2.87 Å and 2 Ba at 3.70 Å, where Te had 1 Sn at 3.33 Å and 5 Ba at 3.46 to 3.59 Å (of which 3 Ba are now 4.93 to 5.95 Å away), and lies 2.3 Å off the site, and one Sn atom has moved 1.0 Å away from the defect's site.", "These energies put the crystal 37 meV per atom above its competing phases of other formulas, so it is taken as level with them, which narrows the chemical potentials' range or fixes them.", "Where this defect's charge is +4 or +3, an atom has left its site, or a carrier lies some way off, so the defect has no clear centre. The size correction's point charge is then put at whichever of several places, among the defect's parts, makes the correction largest. One point charge describes so extended a defect only roughly, so those energies and their levels are less sure.", "With the Fermi level near enough to the valence-band top its energy is below zero, so it would form until it had pushed the Fermi level back.", "No charge more positive than +4 was calculated, though it may reach one, so a level may be missing, and the formation energy too high. Each charge's spin was chosen at a k-point that splits degenerate levels, and in PBEsol unless another came close there, so a higher one may be the true one. At a charge of +2 and +4 it has moved so far that it is really an interstitial beside a vacancy. Only the nearest neighbours are listed, so longer bonds may be left out.", "With two or more holes, this defect may have a lower structure than the search found, since the atoms around it can then bond or move in more ways than were tried. So the values that this is likeliest to change aren't given, and the others are for the structures that were found."], "on_the_method": {"known_error": "This sort of defect wasn't checked systematically, but donors' levels deeper than 0.1 eV were 0.4 eV from measured ones on average, and anion vacancies' 0.6 eV; formation energies were 0.5 eV off for Schottky and Frenkel pairs, nearly all in halides, and a like calculation of neutral oxygen vacancies was 0.8 eV off."}}, "run_times": {"this_property": ["Our DFT code, r²SCAN single point, 2 runs (12 atoms): 12 s (3×3×3 k-mesh) and 26 s (84 k-points) on 4 vCPUs (AMD EPYC).", "Our DFT code, r²SCAN single point with band energies, 2 runs (12 atoms, 3×3×3 k-mesh): 12 s (bands at 37 k-points) and 16 s (bands at 52 k-points) on 16 vCPUs (AMD EPYC).", "Our DFT code, r²SCAN single point with band energies (12 atoms, 3×3×3 k-mesh, bands at 10 k-points): 16 s on 4 vCPUs (AMD EPYC).", "Our DFT code, HSE06 single point with band energies, 2 runs (12 atoms, 3×3×3 k-mesh): 2.9 min (bands at 1 k-point) and 3.9 min (bands at 4 k-points) on 16 vCPUs (AMD EPYC).", "Our DFT code, r²SCAN single point with band energies (12 atoms, 36 k-points, bands at 4 k-points): 23 s on 4 vCPUs (AMD EPYC).", "Our DFT code, r²SCAN DFPT Γ-point phonons, permittivity and Born charges with their ground state (12 atoms, 32 k-points, further k-points of its own for the field's response): 67 s on 16 vCPUs (AMD EPYC).", "Our DFT code, r²SCAN DFPT Γ-point phonons with their ground state (12 atoms, 5×5×5 k-mesh): 1.8 min on 16 vCPUs (AMD EPYC).", "pydefect, finite-size charge corrections, 29 runs: 2 to 3 s each on 4 vCPUs, summing to 59 s.", "Its runs, timed or not, include those on the perfect crystal, and any on an element, but not those behind its hull of competing phases."]}}